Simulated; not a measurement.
{"formula": "C16H8F4I2N4", "space_group": "P-1", "property": "Bader charges", "method": {"name": "r²SCAN+rVV10, with Bader's analysis of the density", "program": "our DFT code", "known_error": "In our tests on over 100 crystals, our DFT code's and VASP's mean charges of an element differed by 0.01 e in the median, and by about 0.3 e at most, in perchlorates, where our DFT code's match a calculation with all the electrons."}, "notes": ["Sites are numbered by element in the order of the structure's list, and are given only where an element's atoms differ by 0.05 e or more.", "A Bader charge is not an oxidation state: in a salt it's usually smaller, and in an alloy it also counts how the atoms share the space.", "Our own script averages the atoms' charges, and gives any maximum of the density on a bond between two like atoms of a non-metal or metalloid to those atoms.", "The values leave out spin–orbit coupling."], "caution": "The crystal's structure or ground state is in some doubt; see the notes after the results.", "values": {"mean_charges_e": {"C": 0.31, "H": 0.09, "N": -0.88, "I": 0.3, "F": -0.69}, "charges_of_unlike_sites_e": {"C1": -0.02, "C2": 0.58, "C3": 0.36, "C4": -0.16, "C5": 0.56, "C6": 0.6, "C7": -0.01, "C8": 0.56, "H1": 0.06, "H2": 0.1, "H3": 0.08, "H4": 0.13, "N1": -0.47, "N2": -1.3}, "mean_basin_volumes_Å3": {"C": 9.8, "H": 6.4, "N": 14.3, "I": 41.2, "F": 14.7}}, "structure": {"cell": {"a": 6.216, "b": 8.008, "c": 8.88, "alpha": 84.27, "beta": 71.47, "gamma": 80.02}, "sites": [["C", "2i", 0.0181, 0.2102, 0.2259], ["C", "2i", 0.0991, 0.5933, 0.3658], ["C", "2i", 0.1114, 0.3254, 0.1042], ["C", "2i", 0.1368, 0.3723, 0.5656], ["C", "2i", 0.168, 0.0865, 0.2779], ["C", "2i", 0.2337, 0.4683, 0.4296], ["C", "2i", 0.3496, 0.3119, 0.0391], ["C", "2i", 0.4837, 0.184, 0.0995], ["H", "2i", 0.1038, -0.0072, 0.3712], ["H", "2i", 0.1662, 0.7815, 0.7218], ["H", "2i", 0.3304, 0.8316, 0.9479], ["H", "2i", 0.425, 0.3982, 0.9431], ["N", "2i", 0.0464, 0.5524, 0.9474], ["N", "2i", 0.3956, 0.0734, 0.2169], ["I", "2i", 0.3379, 0.1789, 0.6617], ["F", "2i", 0.2016, 0.68, 0.2324], ["F", "2i", 0.4599, 0.4393, 0.3552]], "relaxed_in": "r²SCAN+rVV10", "starting_structure": "a measured one from the Crystallography Open Database"}, "ground_state": {"method": "r²SCAN+rVV10", "program": "our DFT code", "energy_above_hull_meV_per_atom": 399, "magnetic_order": "none"}, "notes_on_the_results": {"notes": ["The remaining notes are on the crystal's structure and ground state.", "Its volume ends 10% smaller than in the measured structure from which it began. The calculation leaves out thermal and zero-point expansion.", "In our tests on crystals of molecules, so narrow a gap in r²SCAN+rVV10 was typically 25 to 40% narrower than HSE06's, which may itself be too narrow."]}, "run_times": {"this_property": ["Our DFT code, r²SCAN+rVV10 single point with Bader charges (34 atoms, 96 k-points): 13 s on 16 vCPUs (AMD EPYC)."]}}